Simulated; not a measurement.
{"formula": "I", "space_group": "Cmce", "property": "the gap in a hybrid whose share of exact exchange follows the crystal's screening", "method": {"name": "a dielectric-dependent hybrid, starting from the crystal as relaxed in r²SCAN+rVV10", "program": "dft", "run_in": "DD-r²SCANH with spin–orbit coupling", "in_general": "DD-r²SCANH is r²SCAN with a share 1/ε∞ of exact exchange at every range. Elements beyond Ni bring spin–orbit coupling, except beside some lanthanides. Zero-point motion, narrowing wide gaps by up to 1 eV, is omitted. Allowing for both, over 39 solids (Riemelmoser et al., 2026, Nat. Commun. 17, 8323) its mean error was 0.1 eV for gaps under 4.5 eV and 0.4 above. HSE06 rivals it only below 2 eV. The DFT code gives the permittivity and the levels, and our own scripts find the band edges among them.", "caveats": ["This hybrid has no fitted number, but its authors chose r²SCAN as its base by agreement with measured band gaps, and this crystal may have been among those compared."]}, "caution": "Some of these results are doubtful; see the notes after them.", "values": {"band_gap_by_DD-r²SCANH_in_eV": 1.38, "excess_of_the_least_direct_gap_over_the_band_gap_by_DD-r²SCANH_in_eV": 0.39, "electronic_permittivity_by_r²SCAN": 10.81}, "structure": {"cell": {"a": 7.337, "b": 4.545, "c": 9.757}, "sites": [["I", "8f", 0, 0.1622, 0.1207]], "relaxed_in": "r²SCAN+rVV10", "starting_structure": "a measured one from the Crystallography Open Database"}, "notes_on_the_results": {"notes": ["The DFT code calculated the crystal as relaxed in r²SCAN+rVV10, with no atom moved, in the dielectric-dependent hybrid DD-r²SCANH, which here is r²SCAN with 9.2% exact exchange at every range.", "That share is the inverse of the electronic permittivity, which by perturbation theory in r²SCAN is 10.8, the mean of the principal values 3.2, 9.5 and 19.7. One share is a rough description of screening that differs so much by direction.", "Band gap in DD-r²SCANH, with spin–orbit coupling: 1.38 eV, indirect, from the zone-boundary point k = (0.5, 0.5, 0.5) to a point near k = (1, 0.07, 0). The least direct gap is 1.77 eV, at Γ. Without the coupling the band gap is 1.59 eV. The change that the coupling makes was found on a coarser k-mesh. Here k is in the reciprocal axes of the conventional cell."]}, "run_times": {"this_calculation": ["r²SCAN DFPT permittivity and Born charges with their ground state (4 atoms, 180 k-points, 320-point k-mesh for the field's response in a reduced basis): 93 s on 16 vCPUs (AMD EPYC).", "r²SCAN-based global hybrid single point with band energies, 2 runs (4 atoms): 58 s (108 k-points, bands at 7 k-points) and 1.7 min (147 k-points, bands at 8 k-points) on 16 vCPUs (Intel Xeon).", "r²SCAN+SOC single point with band energies (4 atoms, 48 k-points, with a search for the band edges over many further k-points): 50 s on 16 vCPUs (AMD EPYC).", "r²SCAN-based global hybrid+SOC single point with band energies (4 atoms, 108 k-points, bands at 3 k-points): 3.4 min on 16 vCPUs (AMD EPYC).", "Together these used 2.2 vCPU-hours."]}}